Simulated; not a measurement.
{"formula": "Bi3NF6", "space_group": "Pbcm", "property": "lattice thermal conductivity", "of": {"temperature_K": 600}, "method": {"name": "the phonons' Boltzmann equation with three-phonon, four-phonon and isotope scattering, and wave-like tunnelling between branches, on forces from r²SCAN", "program": "The DFT code, phono3py 4.13 and FourPhonon 1.3, with our own scripts for the force constants", "known_error": "In our tests near 300 K, some in PBEsol, crystals that were too anharmonic for this method or had imaginary modes came out at 0.3 to 4 times the measured value."}, "notes": ["The crystal is taken as perfectly ordered, and any mixing of its elements on one kind of site, as in a solid solution, would usually lower the conductivity, and greatly if their masses differ widely.", "An element's sites are numbered in the order in which the structure lists them.", "Wavevectors q are in the reciprocal axes of the conventional cell.", "The vibrations are calculated without spin–orbit coupling, which can shift them with such heavy atoms.", "The remaining notes are on the crystal's structure and ground state.", "Without spin–orbit coupling, the gap in r²SCAN of a compound of Pb, Bi or Po can be far wider than the real one, as it is in PbTe and Bi₂Te₃.", "With spin–orbit coupling a gap in r²SCAN is usually too narrow, so it needn't be nearer the real one than the gap without."], "caution": "Some of these results are doubtful; see the notes after them.", "structure": {"cell": {"a": 5.791, "b": 5.712, "c": 18.61}, "sites": [["Bi", "4d", 0.2187, 0.0293, 0.25], ["Bi", "8e", 0.2968, 0.0098, 0.5685], ["N", "4c", 0.5133, 0.25, 0], ["F", "4c", 0.0087, 0.25, 0], ["F", "4d", 0.3908, 0.3795, 0.25], ["F", "8e", 0.028, 0.736, 0.1784], ["F", "8e", 0.3742, 0.047, 0.1281]], "relaxed_in": "r²SCAN", "starting_structure": "a calculated one from the Materials Project"}, "values": {"conductivity_W_per_m_K": null}, "ground_state": {"method": "r²SCAN", "program": "dft", "energy_above_hull_meV_per_atom": 66, "magnetic_order": "none"}, "notes_on_the_results": {"notes": ["The conductivity isn't settled, since at 600 K the calculated widths of its phonons are on average 22.7% of their frequencies, counting none as over 100%, and we trust this perturbation theory only up to 8%. The fitted force constants give no imaginary phonon.", "The solution itself came to 0.81 W/(m K), as a mean over directions. That and the figures below may be far off, and count as no values. In our tests, crystals that were too anharmonic mostly came out at 0.4 to 0.9 times their measured conductivities, but CuI at 4 times. The force constants were fitted to the forces in 36 randomly displaced supercells, with Born charges found by perturbation theory with r²SCAN.", "By direction, the solution came to 0.78 W/(m K) along a, 0.96 along b and 0.70 along c.", "The heat capacity is 2.61 MJ/(m³ K). In displacements as large as classical thermal motion's, the cubic forces are 26% of the harmonic ones. The strongest bonds set that figure, which says little of a loosely held atom. Over all the modes, most of which carry little heat, the phonons' widths are on average 22.7% of their frequencies. Four-phonon collisions make 22% of the scattering of those that carry the heat.", "Half of the heat is carried by phonons below 48 cm⁻¹, and nine tenths below 504, in a spectrum that reaches 649. Half is carried by free paths of over 0.93 nm, in modes that hold 2.0% of the heat capacity. Half is carried by phonons that are faster than 1.6 km/s, and half by those that live longer than 0.61 ps. These medians follow whichever modes still carry the heat, so more scattering can raise them.", "By frequency, in steps of 100 cm⁻¹ from zero, the shares of the heat are 62, 9, 5, 3, 10 and 8%, with 2% above 600. By branch, counted from the lowest at each wavevector, the first 6 carry 12, 15, 6, 8, 6 and 2%, and the other 114 together 52%.", "These are the 8 modes with the largest shares of the heat on this mesh of 147 wavevectors, each with its number of equivalent wavevectors, its frequency, speed and lifetime, and their joint share: branch 2 at q = (0, 0, 1/3), ×2, 13 cm⁻¹, 2.1 km/s, 12 ps, 3.4%; branch 4 at q = (1/7, 0, 0), ×2, 30 cm⁻¹, 3.4 km/s, 2.8 ps, 3.0%; branch 2 at q = (1/7, 0, 1/3), ×4, 20 cm⁻¹, 1.7 km/s, 5.2 ps, 2.2%; branch 2 at q = (1/7, 1/7, 1/3), ×8, 25 cm⁻¹, 1.7 km/s, 2.7 ps, 2.0%; branch 2 at q = (0, 1/7, 1/3), ×4, 20 cm⁻¹, 1.9 km/s, 3.8 ps, 2.0%; branch 1 at q = (1/7, 0, 0), ×2, 15 cm⁻¹, 1.7 km/s, 7.0 ps, 1.9%; branch 1 at q = (0, 0, 1/3), ×2, 11 cm⁻¹, 1.8 km/s, 8.5 ps, 1.7%; branch 1 at q = (1/7, 0, 1/3), ×4, 18 cm⁻¹, 1.6 km/s, 4.3 ps, 1.6%. The modes nearest Γ also stand for the longer waves that the mesh misses, so their shares, and those of the lowest frequencies, depend on the mesh. The four-phonon rates are sampled at random, so the lifetime and share of a mode that is scattered mostly that way can be far off.", "It would be 8% higher without four-phonon scattering, the same with one isotope of each element, and the same by relaxation times, which treat every collision as resisting the flow. Tunnelling between modes gives 74% of it, or 0.60 W/(m K), which is left out of the shares of the heat above. Our own correction for the longest sound waves, which phono3py's mesh samples poorly, gives 3% of the conductivity. In grains of 100 nm, whose walls scatter every phonon, it is 0.80 W/(m K), or 99% as much. That includes 0.60 W/(m K) of tunnelling, which was calculated again with the walls' scattering added to the modes' widths. Of the heat in those grains, tunnelling aside, half is carried below 52 cm⁻¹ and nine tenths below 506, and the lowest three branches carry 31%. With tunnelling, the conductivity within such a grain is 0.77 W/(m K) along a, 0.95 along b and 0.69 along c. Tunnelling isn't calculated again for the mean values without four-phonon scattering and with one isotope of each element, but is held at 0.60 W/(m K).", "By the fitted force constants, the lowest optical mode at Γ is 25 cm⁻¹, moving the atoms mostly along b, with 92% of its kinetic energy on Bi (92% on Bi2); and the lowest mode of the waves that double the cell, at q = (0, 0, 1/2), is 16 cm⁻¹, moving the atoms mostly along b, with 86% of its kinetic energy on Bi (64% on Bi2 and 21% on Bi1) and 12% on F. Under 40 cm⁻¹ the fit can be off by tens of cm⁻¹, and can hide a weak instability. A mode can be low because its atoms are heavy, so these shares needn't show which atom is held most loosely.", "At 600 K its phonons are strongly damped. Heat then also shifts their frequencies, which is left out, and can change the value by a third or more.", "In its harmonic spectrum, by frozen waves, a mode at Γ or on the zone's boundary is too soft, beside the calculation's noise, to be sure of its frequency or that it's real.", "The remaining notes are on the crystal's structure and ground state.", "The ground state's band edges weren't searched for again with spin–orbit coupling, so its gap with that may be too wide."]}, "run_times": {"this_property": ["Drawing of randomly displaced supercells: 4 s on 4 vCPUs (AMD EPYC).", "r²SCAN single point, 40 runs: from 15 s (120 atoms, 2 k-points) to 65 s (200 atoms, 3 k-points) on 16 vCPUs (AMD EPYC), summing to 24 min.", "r²SCAN DFPT permittivity and Born charges with their ground state (40 atoms, 18 k-points, further k-points of its own for the field's response): 63 s on 16 vCPUs (AMD EPYC).", "phono3py and FourPhonon, phonon Boltzmann transport with three-phonon scattering and randomly sampled four-phonon processes, after a fit of force constants to given forces (40 atoms, 147 three-phonon q-points): 9.8 min on 16 vCPUs (AMD EPYC).", "Together these used 9.3 vCPU-hours."]}}